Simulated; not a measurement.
{"formula": "C2H5O5P", "space_group": "P2_12_12_1", "property": "relaxed structure and formation energy", "method": {"name": "r²SCAN+rVV10", "program": "dft", "known_error": "On molecular and organic crystals with hydrogen in our tests, none with a Hubbard U, it put 14 formation energies 0.1 eV per atom below their measured enthalpies, and made volumes 5% too small, on average. Its competing phases and elements may have used any of our builds. Put on one zero, their energies agreed within 0.13 meV per atom in nine of ten, but about one magnetic run in fifty ended in another state."}, "notes": ["The hull is built from a list of measured and predicted phases of these elements, in the same method. Most of those were relaxed by a learned potential and then loosely by DFT, which in a few left the potential's cell as it was.", "The formation energy leaves out zero-point energy, which matters with so much hydrogen.", "The cohesive energy is relative to free atoms, and not to free molecules.", "An organic compound can lie far above the hull and still keep, since its bonds change only over high barriers.", "The groups are judged by their atoms' distances, and leave out bonds to metals.", "A label such as C1 counts that element's sites, in the structure's order.", "The formation energy is relative to graphite, H₂ molecules, black P (measured enthalpies usually start from red P or else from white P, which lies higher) and O₂ molecules.", "In a crystal of molecules, the gap in r²SCAN+rVV10 was typically 35 to 45% narrower than by G₀W₀ in our tests."], "structure": {"cell": {"a": 5.867, "b": 7.577, "c": 10.268}, "sites": [["C", "4a", 0.1641, 0.2501, 0.1057], ["C", "4a", 0.1626, 0.3262, 0.2407], ["H", "4a", -0.0008, 0.2956, 0.287], ["H", "4a", 0.126, 0.1184, 0.7779], ["H", "4a", 0.1426, 0.5349, 0.9873], ["H", "4a", 0.1598, 0.0326, 0.0104], ["H", "4a", 0.1813, 0.4694, 0.2367], ["P", "4a", 0.1187, 0.7641, 0.845], ["O", "4a", 0.1116, 0.2316, 0.7258], ["O", "4a", 0.1323, 0.6685, 0.9781], ["O", "4a", 0.1457, 0.9585, 0.8702], ["O", "4a", 0.1638, 0.3387, 0.0054], ["O", "4a", 0.1641, 0.0779, 0.1036]], "relaxed_in": "r²SCAN+rVV10", "before_relaxation": {"source": "a measured one from the Crystallography Open Database", "space_group": "P2_12_12_1", "cell": {"a": 6.09, "b": 7.66, "c": 10.356}, "sites": [["C", "4a", 0.1625, 0.2505, 0.1071], ["C", "4a", 0.165, 0.3218, 0.2424], ["H", "4a", 0.0425, 0.301, 0.2831], ["H", "4a", 0.1043, 0.1463, 0.7623], ["H", "4a", 0.1305, 0.5352, 0.9895], ["H", "4a", 0.1522, 0.0425, 0.0155], ["H", "4a", 0.1922, 0.45, 0.2386], ["P", "4a", 0.1208, 0.7661, 0.8428], ["O", "4a", 0.0993, 0.2312, 0.7265], ["O", "4a", 0.1333, 0.6712, 0.9741], ["O", "4a", 0.1434, 0.9573, 0.8679], ["O", "4a", 0.1606, 0.34, 0.0102], ["O", "4a", 0.1625, 0.0802, 0.1026]]}}, "values": {"formation_energy_eV_per_atom": -1.152, "energy_above_hull_meV_per_atom": 110, "cohesive_energy_eV_per_atom": 4.61, "band_gap_eV": 5.87, "gap_is_direct": false, "least_direct_gap_eV": 5.91, "density_g_per_cm3": 2.04, "volume_Å3_per_atom": 8.78, "magnetic_order": "none", "covalent_groups_of_non_metals_per_formula_unit": {"C2H5O5P": 1}, "dimensions_of_bonding": 0, "is_polar": false, "nearest_neighbours_Å": {"H–O": 1.01, "C–H": 1.09, "C–O": 1.23, "P–O": 1.5}, "neighbours": {"C1": "2 O at 1.23 and 1.31 Å (122° apart) and 1 C at 1.50 Å", "C2": "2 H at 1.09 Å (108° apart), 1 C at 1.50 Å and 1 P at 1.81 Å (C–C–P 113°)", "H1 and H5": "1 C at 1.09 Å", "H2, H3 and H4": "1 O at 1.01 to 1.02 Å, facing 1 O at 1.50 to 1.55 Å (O–H···O 174 to 178°)", "P": "3 O (1 at 1.50 and 2 at 1.55 Å) and 1 C at 1.81 Å", "O1 and O2": "1 H at 1.01 to 1.02 Å and 1 P at 1.55 Å", "O3": "1 P at 1.50 Å", "O4": "1 C at 1.23 Å", "O5": "1 H at 1.02 Å and 1 C at 1.31 Å"}, "lowest_mixture_of_other_formulas": [{"formula": "(H3PO4)2·H2O", "space_group": "P2_1/c", "share_of_atoms": 0.731, "formation_energy_eV_per_atom": -1.559, "structure_is_from": "the Materials Project"}, {"formula": "C", "share_of_atoms": 0.154}, {"formula": "H2O", "space_group": "R-3", "share_of_atoms": 0.115, "formation_energy_eV_per_atom": -1.067, "structure_is_from": "the Materials Project"}], "energy_above_that_mixture_meV_per_atom": 110}, "measured": ["Measured at 298 K: a = 6.090 Å, b = 7.660 Å and c = 10.356 Å (Lis, Acta Crystallographica C, 1997; COD 2005880). The relaxed volume is 5.5% smaller. In the measured cell, the relaxed fractional coordinates put every atom but H within 0.08 Å of its measured place, and every H within 0.30 Å. A measured place of H is often rough, above all where it was found with X-rays, which hardly see H and put it too near the atom that it is bonded to."], "notes_on_the_results": {"notes": ["DFT reaches this structure both by itself and after a learned potential has taken the relaxation's first steps. No distortion of lower symmetry was looked for, except any that an order of spins or orbitals brings, so the crystal may be unstable against one.", "Its volume ends 6% smaller than in the measured structure from which it began. The calculation leaves out thermal and zero-point expansion.", "The strongest bonds, judged by their lengths, form separate C₂H₅PO₅ groups, and the shortest contact between those is H–O at 1.50 Å. Between atoms other than H it is O–O at 2.52 Å.", "No other structure of this formula was found to lie lower.", "No moments survive from a start with parallel spins.", "The band gap is indirect, from a point near k = (0.34, 0.3, 0) to the zone-boundary point k = (0, 0, 0.5). The least direct gap lies at a point near k = (0.2, 0, 0.33). Here k is in the reciprocal axes of the conventional cell."]}, "run_times": {"relaxation_and_ground_state": ["The learned potential PET-MAD, first guess at the structure, which DFT may not use (52 atoms): 19 s on 4 vCPUs (Intel Xeon).", "r²SCAN+rVV10 single point, 2 runs (52 atoms, 24 k-points, spin-polarised): 12 to 15 s each on 16 vCPUs.", "r²SCAN+rVV10 relaxation, 4 runs (52 atoms): from 15 s (90 k-points, 2 steps) to 31 s (24 k-points, 12 steps) on 16 vCPUs, summing to 85 s.", "r²SCAN+rVV10 single point with band energies, 2 runs (52 atoms, 24 k-points): 21 s (bands at 38 k-points) and 22 s (bands at 59 k-points) on 16 vCPUs.", "Together these used 43 vCPU-minutes."]}}